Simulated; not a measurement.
{"step": "Mo(CH2CHCH2)Cp(CO)2* → Mo(CH2CHCH2)Cp(CO)* + CO*", "covered_by": "H*, 8 in the cell, or 4.6 a nm²", "abbreviations": {"Cp": "cyclopentadienyl, C5H5"}, "face": "Mo(110)", "about": "Part of a network of reactions for the thermal atomic layer deposition of Mo on itself. The slab was cut from the crystal at rev-vdW-DF2's lattice (a = 3.149 Å), and is 6.7 Å thick, with its lowest 50% of atoms held. In rev-vdW-DF2's tests of this slab with Cl, CO and an adatom, a finer k-mesh than the energies' moved an energy of adsorption by up to 0.03 eV (1.5%), a wider cell (where the site was the same) by 0.02 eV (0.8%), and more held layers by 0.02 eV (0.9%), where the percentages are of those energies' mean size. ", "method": "Plane-wave PAW DFT in our DFT code. rev-vdW-DF2 made the structures and vibrations, from starts that learned potentials proposed, and r²SCAN+rVV10, optB88-vdW and RPBE are single points on those structures. optB88-vdW is close kin to rev-vdW-DF2, so their agreement shows little. RPBE has no dispersion, so it binds large fragments too weakly, to the slab and to each other. A star marks what is adsorbed. Energies are electronic, with no zero-point energy unless they say so. PET-MAD ran with D3 dispersion. The slab is Mo100, with its lowest 50 atoms held, in a cell of 1.75 nm² by 25 Å, with a dipole correction. Its k-mesh is 2×2 shifted for structures and 3×3 for energies, which are extrapolated from a Gaussian smearing of 0.2 eV. Each energy had a search for lower electronic states. rev-vdW-DF2's also tested for a magnet, and the other methods have spin only where it found one. In a bond or a structure the slab's atoms are marked (s) and the layer's (l), and z is from the slab's highest atom under the layer alone. Atoms count as bonded within 1.22 times the sum of their covalent radii plus 0.1 Å, and hollows of different stacking aren't told apart. Wavenumbers are with the slab held still, so by the reduced mass the stretch of a bond to one of its atoms is too low, by up to about half where that atom is much the lighter. The layer is held still too, so the stretch of a heavy atom's bond to one of its light atoms can be several times too low. The layer's copies are spectators, and whatever the equation names is added to them. Every structure has that same count, which stay whole on the slab but are arranged anew, and its energy is taken against the layer alone, as its own search arranged it, which needn't be the lowest way. What is added can squeeze the spectators into the rest of a small cell, which can cost more than on a wide face at this coverage. Only a metal atom that is added, bare or in a complex, may bond to spectators, and not if one of its ligands is their like. Any other bond to one counts as another species, and so as another step. Whether such a layer would form, or last at a process's temperature, isn't tested here. Each reactant and product is at its lowest found, in a cell of its own with the whole layer. But Mo(CH2CHCH2)Cp(CO)2* was sought by landing the free molecule, so a lower form may lie behind a barrier. A path may pass through such a form, and the values still count from the given one.", "the_layer_alone_in_rev-vdW-DF2": {"copies_by_their_bonds": {"H to 3 Mo": 8}}, "search": "The learned potential PET-MAD began 18 scans and 40 guesses with the bonds half made, tried tops in 64 further arrangements of the spectators, and refined the lowest. DFT tried 3 of its lowest paths, and a lower one may exist. Moves between sites, of the spectators too, are taken to be faster than the step.", "known_errors": ["Against 15 barriers of small molecules on Ru, Rh, Ir and NiAl, derived from measurements (three are those of functionals that match molecular beams, one of them RPBE), the mean absolute error was 0.41 eV (46% of the mean size) in rev-vdW-DF2, 0.50 (55%) in r²SCAN+rVV10, 0.35 (39%) in optB88-vdW and 0.16 (18%) in RPBE. On average rev-vdW-DF2 put the 7 from the gas 0.56 eV (77%) too low, the 5 splittings on the surface 0.29 eV (31%) too low and the 3 recombinations 0.28 eV (22%) too high. In rev-vdW-DF2, 29 differences between them of over 0.2 eV (0.87 on average) were 58% off, and 86% had the right sign. So rev-vdW-DF2 missed our pass mark (0.2 eV and 25%, with differences under 50% off and 85% right in sign). RPBE met it. Trends between faces are barely tested. No measured case had a halogen, a precursor or a large ligand, or was on Mo or a silicide.", "In all 26 whole reactions that were checked against tabulated enthalpies (of metal halides, carbonyls and RuO₄), all four methods put the way from the gaseous precursor to the film too far uphill, by a mean 1.6 to 1.9 eV a molecule (47% to 57% of the mean size). Their spread doesn't show this error, and how it's shared among the steps is unknown.", "That check is of clean faces. Among spectators only two values were checked, water's binding among O on Ru and CO's barrier to burning among O on Rh (with 0.44 of a layer, against the measured 0.5), and the mean absolute error was 0.18 eV (20% of the mean size) in rev-vdW-DF2, 0.33 (37%) in r²SCAN+rVV10, 0.18 (21%) in optB88-vdW and 0.27 (30%) in RPBE. These are too few for a pass.", "A lower arrangement may exist. A fragment that is no step's reactant has seldom had such a start.", "Of 161 random states and tops on covered faces, a search twice as long from another seed found one lower by over 0.1 eV for 29 (18%), by 1.12 eV at most, and only a higher one for 25. It found one for 1 of the 2 that had none.", "In 14 random cases with no spin in the narrower cells, VASP's r²SCAN+rVV10 gave the saddles' heights over their two ends within 0.008 eV of this program's on average (1.0% of their mean size), and 0.04 eV at worst."], "outcome": "The top is a saddle that was converged on DFT's forces, with a negative curvature along its mode. DFT relaxations from its two sides gave the structures before and after it. Those could stop at 0.05 eV/Å, so either may be a shelf and no true minimum.", "top_above_the_reactants_eV": {"covered": {"rev-vdW-DF2": 0.35, "r²SCAN+rVV10": 0.32, "optB88-vdW": 0.34, "RPBE": 0.32, "range": "0.03 eV, 9% of their mean size (0.03 eV without RPBE)"}, "clean": {"rev-vdW-DF2": 0.38, "r²SCAN+rVV10": 0.42, "optB88-vdW": 0.35, "RPBE": 0.4}}, "top_above_the_free_molecule_eV": {"covered": {"rev-vdW-DF2": -4.75, "r²SCAN+rVV10": -5.42, "optB88-vdW": -4.43, "RPBE": -1.9, "range": "3.52 eV, 85% of their mean size (0.99 eV without RPBE)", "signs": "agree"}, "clean": {"rev-vdW-DF2": -4.79, "r²SCAN+rVV10": -5.32, "optB88-vdW": -4.5, "RPBE": -1.93}}, "rise_of_the_top_from_the_clean_face_eV": {"rev-vdW-DF2": 0.05, "r²SCAN+rVV10": -0.09, "optB88-vdW": 0.08, "RPBE": 0.03, "range": "0.17 eV, of values near zero (0.17 eV without RPBE)", "signs": "differ"}, "entrance": "PET-MAD pressed the molecule through the layer onto the slab and lifted it off in several ways, and DFT relaxed only the highest point of the lowest one or two, with the height of its centre held and springs that keep its bonds from stretching far, which can raise it. A point whose layer then moved by over 0.8 Å is passed over, so the easiest way in may be lower. It lay 3.1 Å from the slab, and at -0.46 eV against the free molecule in rev-vdW-DF2. So no clear barrier over the gas was seen, but the potential may hide one further in.", "rates": {"about": "By transition-state theory, at kT/h over the highest in free energy of the top and the two sides, with no tunnelling, diffusion or count of equivalent paths. Where two fragments meet, a constant is per site, and is to be multiplied by both coverages. The adsorbate's atoms vibrate harmonically on a rigid slab, with imaginary modes and those under 50 cm⁻¹ raised to that, which understates the entropy of what is loosely bound. They leave out the layer's own vibrations and the entropy of its arrangements. The products apart have no energy here, so no rise to them is counted.", "°C": [200, 300, 400], "forward": {"rev-vdW-DF2_zero_point_change_to_the_top_eV": 0.0, "rev-vdW-DF2_prefactor_over_the_top_at_300_°C_per_s": "2.3e+12", "log10_rate_constant_per_s": {"rev-vdW-DF2": [8.5, 9.2, 9.7], "r²SCAN+rVV10": [8.9, 9.5, 9.9], "optB88-vdW": [8.7, 9.3, 9.8], "RPBE": [8.9, 9.5, 9.9], "range": [0.4, 0.3, 0.2], "range_without_RPBE": [0.4, 0.3, 0.2]}}, "from_the_gas": {"about": "Of an ideal gas that is trapped at every collision, and then either leaves or takes this step, on 15 sites a nm². It assumes a free way to where the path begins, which may be a ready hole in the layer, so the real chance may be orders of magnitude lower.", "collisions_per_site_and_s_at_10_Pa": [5000.0, 4600.0, 4200.0], "log10_chance_per_collision_if_the_way_in_is_free": {"rev-vdW-DF2": [0.0, 0.0, 0.0], "r²SCAN+rVV10": [0.0, 0.0, 0.0], "optB88-vdW": [0.0, 0.0, 0.0], "RPBE": [0.0, 0.0, 0.0], "range": [0.0, 0.0, 0.0], "range_without_RPBE": [0.0, 0.0, 0.0]}}}, "in_rev-vdW-DF2": {"apart": {"Mo(CH2CHCH2)Cp(CO)2*": "Mo to 4 Mo; C to 3 Mo (×3); H to 1 Mo; C to 1 Mo; C to 2 Mo; O to 2 Mo (×2)"}, "along_the_path": {"before": {"eV_against_the_top_on_the_structures_mesh": -0.38, "parting_Mo1–C22_Å": 2.1, "bonded": "Mo to 4 Mo; C to 2 Mo; C to 1 Mo; C to 3 Mo (×3); H to 1 Mo; O to 2 Mo; O to 1 Mo"}, "top": {"eV_against_the_top_on_the_structures_mesh": 0.0, "parting_Mo1–C22_Å": 2.86, "bonded": "Mo to 4 Mo; C to 2 Mo; C to 1 Mo; C to 3 Mo (×2); H to 1 Mo; O to 2 Mo; C to 4 Mo; O to 1 Mo"}, "after": {"eV_against_the_top_on_the_structures_mesh": -0.08, "parting_Mo1–C22_Å": 3.44, "bonded": "Mo to 4 Mo; C to 2 Mo; C to 1 Mo; C to 3 Mo (×3); H to 1 Mo; O to 2 Mo; O to 1 Mo"}}, "at_the_top": {"bonds_to_the_slab_Å": {"Mo1–Mo(s)": [2.59, 2.91, 3.07, 3.31], "C2–Mo(s)": [2.32, 2.41], "C5–Mo(s)": [2.17], "C7–Mo(s)": [2.3, 2.38, 2.4], "H8–Mo(s)": [2.1], "C20–Mo(s)": [2.11, 2.33, 2.36], "O21–Mo(s)": [2.14, 2.33], "C22–Mo(s)": [1.99, 2.25, 2.67, 2.69], "O23–Mo(s)": [2.22]}, "own_bonds_Å": {"Mo1–C5": 2.54, "C2–C5": 1.47, "C5–C7": 1.5, "C7–H8": 1.15, "Mo1–C10": 2.41, "Mo1–C12": 2.34, "C10–C12": 1.43, "Mo1–C14": 2.33, "C12–C14": 1.43, "Mo1–C16": 2.36, "C14–C16": 1.43, "Mo1–C18": 2.42, "C10–C18": 1.41, "C16–C18": 1.43, "Mo1–C20": 2.03, "C20–O21": 1.36, "C22–O23": 1.27}, "bader_charge_e": -2.68, "bader_charges_e": {"Mo1": 0.96, "C2": -0.36, "C5": -0.31, "C7": -0.44, "C10": -0.11, "C12": -0.12, "C14": -0.1, "C16": -0.14, "C18": -0.13, "C20": -0.22, "O21": -1.08, "C22": 0.05, "O23": -1.12}, "work_function_eV": {"the_layer_alone": 4.85, "with_it": 4.11}, "wavenumbers_cm-1": "126i 70 77 92 140 150 165 181 227 231 248 256 269 289 313 326 335 339 360 394 400 432 441 481 488 559 576 591 629 654 709 779 814 817 823 840 901 917 929 966 991 996 1001 1050 1051 1056 1079 1091 1113 1118 1204 1247 1285 1338 1344 1350 1359 1413 1422 2443 2563 2734 2988 3016 3128 3144 3151 3158 3165", "to_the_nearest_spectators_Å": ["O21–H(l) 2.61", "O21–H(l) 3.15", "H9–H(l) 3.43"], "structure_Å": "Mo1 0.00 0.00 2.25; C2 -0.16 -3.19 2.00; H3 -0.50 -4.27 2.10; H4 0.78 -3.02 2.54; C5 -1.23 -2.22 2.27; H6 -1.33 -1.74 3.25; C7 -2.54 -2.65 1.67; H8 -2.76 -3.73 1.97; H9 -3.39 -2.05 2.10; C10 1.50 -0.23 4.11; H11 2.39 -0.85 4.06; C12 1.41 1.14 3.73; H13 2.23 1.75 3.35; C14 0.07 1.57 3.97; H15 -0.32 2.57 3.81; C16 -0.67 0.45 4.47; H17 -1.72 0.46 4.76; C18 0.23 -0.65 4.57; H19 -0.01 -1.65 4.93; C20 -0.73 1.71 1.43; O21 -1.09 2.98 1.74; C22 2.69 -0.54 1.45; O23 3.60 0.08 2.08; Mo(s) -0.90 -1.81 0.16; Mo(s) -1.87 0.76 -0.07; Mo(s) 1.83 -1.67 0.05; Mo(s) 0.94 0.91 0.01; Mo(s) 0.08 -4.33 -0.01; Mo(s) -2.73 -4.31 -0.06; Mo(s) -3.68 -1.73 -0.10; Mo(s) 0.04 3.39 -0.03; Mo(s) -2.69 3.43 0.10; Mo(s) 4.56 -1.73 -0.05; Mo(s) 3.64 0.92 0.02; H(l) -2.34 5.17 1.09; H(l) -4.15 2.50 1.14; H(l) -6.00 -0.07 1.07"}}, "doubts": ["Some of these results are doubtful; see the notes after them."], "notes_on_the_results": {"doubts": ["Mo(CH2CHCH2)Cp(CO)2* is 0.22 eV higher in rev-vdW-DF2 in the lowest pose found with no bond past the usual limit.", "In rev-vdW-DF2 2 of 4 starts of Mo(CH2CHCH2)Cp(CO)2* didn't stay as they were. The lowest of those became MoCp(CO)2* + CH2CHCH2*, 0.06 eV above the given state, which may be short-lived.", "On PET-MAD 19 of 112 starts of Mo(CH2CHCH2)Cp(CO)2* on the clean face broke up, so it may split as it lands. Its state is only the lowest that stayed whole."]}, "run_times": ["a search for a fragment's layers with the learned potential PET-MAD (142 atoms): 2,122 s on 16 vCPUs (AMD EPYC).", "anneals by molecular dynamics, and relaxations with a learned potential, and not DFT (108 atoms): 107 s on one shared H100.", "relaxations with a learned potential, and not DFT (108 atoms): 2 s on one shared H100.", "rev-vdW-DF2 relaxation of a slab in our DFT code, 4 runs (108 atoms): 71 to 119 s each on 16 vCPUs (AMD EPYC).", "rev-vdW-DF2 single point on a slab in our DFT code, with a search for lower electronic states, 3 runs (108 to 131 atoms): 48 to 1,180 s each on 16 vCPUs (AMD EPYC, Intel Xeon).", "a search for a fragment's poses with the learned potential PET-MAD (123 atoms): 1,533 s on 16 vCPUs (AMD EPYC).", "a search for a step's saddles with the learned potential PET-MAD, 2 runs (123 to 131 atoms): 1,257 to 1,492 s each on 16 vCPUs (AMD EPYC).", "a search for a fragment's poses among spectators with the learned potential PET-MAD (131 atoms): 1,037 s on 16 vCPUs (Intel Xeon).", "rev-vdW-DF2 search for a saddle and its ends in our DFT code, with the learned potential PET-MAD choosing the steps (131 atoms): 1,882 s on 16 vCPUs (AMD EPYC).", "a run of our DFT code that needed more memory (108 atoms): 444 s on 16 vCPUs (AMD EPYC).", "rev-vdW-DF2 single point on a slab in our DFT code, with a search for lower electronic states (108 atoms): 205 s on 32 vCPUs (AMD EPYC).", "r²SCAN+rVV10 single point on a slab in our DFT code, with a search for lower electronic states, 2 runs (108 to 131 atoms): 216 to 967 s each on 16 vCPUs (AMD EPYC, Intel Xeon).", "optB88-vdW single point on a slab in our DFT code, with a search for lower electronic states, 2 runs (108 to 131 atoms): 85 to 183 s each on 16 vCPUs (AMD EPYC).", "RPBE single point on a slab in our DFT code, with a search for lower electronic states, 2 runs (108 to 131 atoms): 67 to 153 s each on 16 vCPUs (AMD EPYC).", "rev-vdW-DF2 force constants of an adsorbate by finite differences in our DFT code, 4 runs (131 atoms): 1,482 to 5,407 s each on 16 vCPUs (AMD EPYC, Intel Xeon)."]}